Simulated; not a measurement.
{"formula": "VIrP", "space_group": "Pnma", "property": "magnetic ground state among collinear orders", "method": {"name": "r²SCAN", "program": "dft", "known_error": "On insulators without a U in our tests, it told rightly whether a magnet has a net moment or is an antiferromagnet in 124 of 135, missed measured ordered moments by 0.4 μB on average, and gave an order to 9 of 22 that really have none."}, "notes": ["The moments are spins alone, and a site's is that within a sphere whose radius is about 0.4 of its atom's shortest bond.", "The values with spin–orbit coupling rest on a further run, with no atom moved and the spins started along c. All the others leave it out.", "The ground state's two gaps alone don't show whether spin–orbit coupling has inverted the bands."], "caution": "Some of these results are doubtful; see the notes after them.", "values": {"magnetic_order": "antiferromagnetic", "kind_of_order_is_decided_in_this_method": true, "net_moment_μB_per_formula_unit": 0.0, "site_moments_μB": {"V": [1.71, -1.71]}, "with_spin_orbit": {"sizes_of_spin_moments_μB": {"V": 1.71}}, "without_it_on_the_same_k_points": {"sizes_of_spin_moments_μB": {"V": 1.71}}, "list_of_orders": [{"order": "the ground state's order (spins opposed in all of the V–V pairs at 3.03 Å and all at 3.29 Å)", "energy_meV_per_magnetic_atom": -135}, {"order": "spins opposed in all of the V–V pairs at 3.03 Å and none at 3.29 Å", "energy_meV_per_magnetic_atom": -71}, {"order": "spins opposed in half of the V–V pairs at 3.03 Å and all at 3.29 Å", "energy_meV_per_magnetic_atom": -23}, {"order": "spins opposed in none of the V–V pairs at 3.03 Å and all at 3.29 Å (1.3 μB on V)", "energy_meV_per_magnetic_atom": -20}, {"order": "parallel spins (1.0 μB on V)", "energy_meV_per_magnetic_atom": 0}]}, "structure": {"cell": {"a": 6.172, "b": 3.766, "c": 6.973}, "sites": [["V", "4c", 0.028, 0.25, 0.1684], ["Ir", "4c", 0.1464, 0.25, 0.5666], ["P", "4c", 0.2585, 0.25, 0.8782]], "relaxed_in": "r²SCAN", "starting_structure": "a calculated one from the Alexandria database"}, "ground_state": {"method": "r²SCAN", "program": "dft", "energy_above_hull_meV_per_atom": 0}, "notes_on_the_results": {"notes": ["By their coarse meshes of k-points, the list's energies can be several meV off.", "Spins are opposed in all of the V–V pairs at 3.03 Å and in all at 3.29 Å. The spins form alternating (110) layers, 1.6 Å apart.", "This is the lowest state found from 21 collinear starts. The list's distances and energies, per V, are from rougher runs with fewer k-points, on one structure close to the final one. With the two compared states relaxed and with the full k-points, this state lies 108 meV per V below parallel spins. The list leaves out further states, from +17.7 up. In the list, the states at −71, −23, −20 and 0 are metals.", "Calculated moments can open a gap as narrow as this crystal's in one that is really a metal, as r²SCAN's do in TaSe₂, though a real gap may also be wider."]}}